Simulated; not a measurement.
{"fragment": "SiH3N(CH3)2", "formula": "SiC2H9N", "covered_by": "CH2CHCH2*, 6 in the cell, or 3.8 a nm²", "face": "MnP-type RhSi(011)", "about": "Part of a network of reactions for the thermal atomic layer deposition of RhSi on itself. The slab was cut from the crystal at rev-vdW-DF2's lattice (a = 5.570, b = 3.107, c = 6.393 Å), and is 7.0 Å thick, with its lowest 50% of atoms held and Si outermost. In rev-vdW-DF2 it had the lowest surface energy of 38 endings of 9 low-index faces that aren't polar, each in its smallest cell, at chemical potentials midway between those of the film's equilibria with its two neighbouring solids. In rev-vdW-DF2's tests of this slab with Cl, CO and an adatom, a finer k-mesh than the energies' moved an energy of adsorption by up to 0.02 eV (1.2%), and more held layers by 0.05 eV (3.8%), where the percentages are of those energies' mean size. The film is taken to be this form of the crystal, though it may grow in another, or be amorphous.", "method": "Plane-wave PAW DFT in our DFT code. rev-vdW-DF2 made the structures and vibrations, from starts that learned potentials proposed, and r²SCAN+rVV10, optB88-vdW and RPBE are single points on those structures. optB88-vdW is close kin to rev-vdW-DF2, so their agreement shows little. RPBE has no dispersion, so it binds large fragments too weakly, to the slab and to each other. A star marks what is adsorbed. Energies are electronic, with no zero-point energy unless they say so. PET-MAD ran with D3 dispersion. The slab is Rh48Si48, with its lowest 48 atoms held, in a cell of 1.58 nm² by 27.5 Å, with a dipole correction. Its k-mesh is 2×2 shifted for structures and 2×2 shifted for energies, which are extrapolated from a Gaussian smearing of 0.2 eV. Each energy had a search for lower electronic states. rev-vdW-DF2's also tested for a magnet, and the other methods have spin only where it found one. In a bond or a structure the slab's atoms are marked (s) and the layer's (l), and z is from the slab's highest atom under the layer alone. Atoms count as bonded within 1.22 times the sum of their covalent radii plus 0.1 Å, and hollows of different stacking aren't told apart. Wavenumbers are with the slab held still, so by the reduced mass the stretch of a bond to one of its atoms is too low, by up to about half where that atom is much the lighter. The layer is held still too, so the stretch of a heavy atom's bond to one of its light atoms can be several times too low. The layer's copies are spectators, and whatever the equation names is added to them. Every structure has that same count, which stay whole on the slab but are arranged anew, and its energy is taken against the layer alone, as its own search arranged it, which needn't be the lowest way. What is added can squeeze the spectators into the rest of a small cell, which can cost more than on a wide face at this coverage. Only a metal atom that is added, bare or in a complex, may bond to spectators, and not if one of its ligands is their like. Any other bond to one counts as another species, and so as another step. Whether such a layer would form, or last at a process's temperature, isn't tested here.", "the_layer_alone_in_rev-vdW-DF2": {"copies_by_their_bonds": {"C to 1 Rh (×2); C to 1 Si": 3, "C to 1 Si": 2, "C to 1 Rh; C to 1 Si (×2)": 1}}, "known_errors": ["Against 9 binding energies of H, O and small molecules on Ru, Rh and Ir, derived from measurements, the mean absolute error was 0.33 eV (29% of the mean size) in rev-vdW-DF2, 0.49 (43%) in r²SCAN+rVV10, 0.33 (29%) in optB88-vdW and 0.29 (25%) in RPBE. In rev-vdW-DF2, all of them were too strong. RPBE's error is mostly that of NH₃ and two alkanes, which it binds too weakly or not at all. In rev-vdW-DF2, 7 differences between them of over 0.2 eV (0.61 on average) were 25% off, and 100% had the right sign. So rev-vdW-DF2 missed our pass mark (0.2 eV and 25%, with differences under 50% off and 85% right in sign). Trends between faces are barely tested. No measured case had a halogen, a precursor or a large ligand, or was on Mo or a compound.", "That check is of clean faces. Among spectators only two values were checked, water's binding among O on Ru and CO's barrier to burning among O on Rh (with 0.44 of a layer, against the measured 0.5), and the mean absolute error was 0.18 eV (20% of the mean size) in rev-vdW-DF2, 0.33 (37%) in r²SCAN+rVV10, 0.18 (21%) in optB88-vdW and 0.27 (30%) in RPBE. These are too few for a pass.", "A lower arrangement may exist. A fragment that is no step's reactant has seldom had such a start.", "Of 161 random states and tops on covered faces, a search twice as long from another seed found one lower by over 0.1 eV for 29 (18%), by 1.12 eV at most, and only a higher one for 25. It found one for 1 of the 2 that had none.", "In 14 random cases with no spin in the narrower cells, VASP's r²SCAN+rVV10 gave the saddles' heights over their two ends within 0.008 eV of this program's on average (1.0% of their mean size), and 0.04 eV at worst."], "search": "The learned potential PET-MAD relaxed 56 starts, and then 32 changes to the lowest. The starts brought the free molecule down onto the layer or into a hole in it, or took its poses from the clean face, so a lower form may lie behind a barrier. Some were set aside, as it broke up (13 starts). Another learned potential relaxed the lowest again. DFT relaxed 4 of the proposed structures.", "reaction": "SiH3N(CH3)2(g) → SiH3N(CH3)2*", "its_energy_eV": {"covered": {"rev-vdW-DF2": -0.66, "r²SCAN+rVV10": -0.85, "optB88-vdW": -0.82, "RPBE": 0.28, "range": "1.13 eV, 173% of their mean size (0.19 eV without RPBE)", "signs": "differ, but only by RPBE's"}, "clean": {"rev-vdW-DF2": -1.76, "r²SCAN+rVV10": -1.98, "optB88-vdW": -1.7, "RPBE": -0.62}}, "rise_from_the_clean_face_eV": {"rev-vdW-DF2": 1.1, "r²SCAN+rVV10": 1.14, "optB88-vdW": 0.88, "RPBE": 0.9, "range": "0.26 eV, 26% of their mean size (0.26 eV without RPBE)", "signs": "agree"}, "in_rev-vdW-DF2": {"bonded": "N to 1 Si; Si to 1 Rh and 1 Si; H to 1 Rh", "bonded_on_the_clean_face": "N to 1 Si; Si to 1 Rh and 1 Si; H to 1 Rh", "bonds_to_the_slab_Å": {"N5–Si(s)": [1.96], "Si10–Rh(s)": [2.34], "Si10–Si(s)": [2.81], "H12–Rh(s)": [1.65]}, "own_bonds_Å": {"C1–N5": 1.48, "N5–C6": 1.48, "N5–Si10": 1.88, "Si10–H11": 1.5, "Si10–H12": 1.81, "Si10–H13": 1.49}, "bader_charge_e": 0.02, "bader_charges_e": {"C1": 0.28, "N5": -1.52, "C6": 0.29, "Si10": 2.33}, "work_function_eV": {"the_layer_alone": 4.11, "with_it": 4.06}, "to_the_nearest_spectators_Å": ["H2–H(l) 2.05", "H12–H(l) 2.10", "H8–H(l) 2.24"], "structure_Å": "C1 0.00 0.00 2.51; H2 1.03 0.19 2.83; H3 -0.66 -0.01 3.39; H4 -0.32 0.80 1.83; N5 -0.08 -1.31 1.82; C6 0.62 -2.34 2.61; H7 1.69 -2.08 2.68; H8 0.53 -3.32 2.13; H9 0.19 -2.39 3.62; Si10 -1.88 -1.75 1.51; H11 -2.17 -2.53 2.76; H12 -2.85 -2.91 0.52; H13 -2.54 -0.43 1.70; Si(s) 0.40 -1.37 -0.09; Rh(s) -1.75 -2.60 -0.66; H(l) 2.98 0.13 2.20; H(l) -3.66 -4.49 1.63; H(l) 2.53 -3.58 1.18"}, "doubts": ["Some of these results are doubtful; see the notes after them."], "notes_on_the_results": {"doubts": ["In rev-vdW-DF2 1 of 4 starts of SiH3N(CH3)2* didn't stay as they were. The lowest of those became SiH2N(CH3)2* + H*, 0.15 eV below the given state, which may be short-lived.", "On PET-MAD 13 of 56 starts of SiH3N(CH3)2* broke up, so it may split where it reaches the slab, as most of those starts put it in a ready hole in the layer. Its state is only the lowest that stayed whole.", "In rev-vdW-DF2 1 of 5 starts of SiH3N(CH3)2* on the clean face didn't stay as they were. The lowest of those became SiH2N(CH3)2* + H*, 0.16 eV below the given state, which may be short-lived.", "On PET-MAD 15 of 112 starts of SiH3N(CH3)2* on the clean face broke up, so it may split as it lands. Its state is only the lowest that stayed whole."]}, "run_times": ["a search for a fragment's layers with the learned potential PET-MAD (208 atoms): 9,397 s on 16 vCPUs (AMD EPYC).", "anneals by molecular dynamics, and relaxations with a learned potential, and not DFT (144 atoms): 62 s on one shared H100.", "relaxations with a learned potential, and not DFT, 2 runs (144 to 157 atoms): 2 s each on one shared H100.", "rev-vdW-DF2 relaxation of a slab in our DFT code, 9 runs (144 to 157 atoms): 214 to 1,833 s each on 16 vCPUs (AMD EPYC, Intel Xeon).", "rev-vdW-DF2 single point on a slab in our DFT code, with a search for lower electronic states, 5 runs (144 to 157 atoms): 41 to 1,077 s each on 16 vCPUs (AMD EPYC, Intel Xeon).", "a search for a fragment's poses with the learned potential PET-MAD (109 atoms): 950 s on 16 vCPUs (AMD EPYC).", "a search for a fragment's poses among spectators with the learned potential PET-MAD (157 atoms): 1,865 s on 16 vCPUs (AMD EPYC).", "r²SCAN+rVV10 single point on a slab in our DFT code, with a search for lower electronic states, 3 runs (144 to 157 atoms): 181 to 437 s each on 16 vCPUs (AMD EPYC, Intel Xeon).", "optB88-vdW single point on a slab in our DFT code, with a search for lower electronic states, 3 runs (144 to 157 atoms): 61 to 166 s each on 16 vCPUs (AMD EPYC, Intel Xeon).", "RPBE single point on a slab in our DFT code, with a search for lower electronic states, 3 runs (144 to 157 atoms): 51 to 75 s each on 16 vCPUs (AMD EPYC, Intel Xeon).", "rev-vdW-DF2 force constants of an adsorbate by finite differences in our DFT code, 3 runs (157 atoms): 585 to 944 s each on 16 vCPUs (AMD EPYC, Intel Xeon).", "rev-vdW-DF2 relaxation with a molecule's height held in our DFT code, with the learned potential PET-MAD choosing the steps, 2 runs (157 atoms): 116 to 396 s each on 16 vCPUs (AMD EPYC)."]}